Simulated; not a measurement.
{"formula": "KAg2NpCl8", "space_group": "P-1", "property": "band gap", "method": {"name": "HSE06, without phonons or spin–orbit coupling", "program": "dft", "known_error": "We have no test on such magnets, and in our tests on four magnetic dioxides of actinides HSE06 missed the measured gap by 0.3 eV on average."}, "notes": ["The least direct gap is taken within one spin.", "HSE06 with spin–orbit coupling isn't set up here for magnets.", "Spin–orbit coupling, which is left out, splits a partly filled f shell, and may change this gap markedly.", "Coordinates of k are in the reciprocal axes of the conventional cell.", "The remaining notes are on the crystal's structure and ground state.", "A partly filled 5f shell has several states in r²SCAN, and a calculation can end in one that is up to 0.1 eV per atom above the lowest, with another gap and another ranking of the magnetic orders.", "The ground state's moments on neptunium are the spins alone, without the orbital moments that spin–orbit coupling brings. The real moments on neptunium, and their order, may be quite different, or they may vanish.", "r²SCAN puts the filled 5f levels of neptunium too high and the empty ones too low, so the real gap may be much wider than r²SCAN's, as it was by 1.5 to 2 eV in our tests of three dioxides.", "r²SCAN+rVV10 can choose the wrong magnetic order, or give one to a crystal that really has none."], "caution": "The crystal's structure or ground state is in some doubt; see the notes after the results.", "values": {"band_gap_eV": 0.21, "gap_type": "indirect", "valence_top_at": "zone-boundary point k = (0.5, 0, −0.5)", "conduction_bottom_at": "zone-boundary point k = (0, 0.5, 0)", "least_direct_gap_eV": 0.31, "least_direct_gap_at": "zone-boundary point k = (0.5, −0.5, 0.5)", "band_gap_with_spin_orbit_eV": null}, "structure": {"cell": {"a": 6.316, "b": 6.272, "c": 9.409, "alpha": 117.02, "beta": 91.71, "gamma": 99.71}, "sites": [["K", "1a", 0, 0, 0], ["Ag", "2i", 0.4531, 0.2576, 0.7936], ["Np", "1b", 0, 0, 0.5], ["Cl", "2i", 0.0847, 0.6779, 0.2215], ["Cl", "2i", 0.1703, 0.8147, 0.6626], ["Cl", "2i", 0.3781, 0.2654, 0.5316], ["Cl", "2i", 0.4948, 0.2735, 0.0609]], "relaxed_in": "r²SCAN+rVV10", "starting_structure": "a calculated one from the Alexandria database"}, "ground_state": {"method": "r²SCAN+rVV10", "program": "dft", "energy_above_hull_meV_per_atom": 49, "band_gap_eV": 0.07, "band_gap_with_spin_orbit_eV": 0.0, "magnetic_order": "ferromagnetic", "kind_of_order_is_decided_in_this_method": false}, "notes_on_the_results": {"notes": ["Both edges belong to the majority spin.", "The remaining notes are on the crystal's structure and ground state.", "The crystal's relaxation moved far from the starting structure.", "The magnetic order is undecided, since the lowest states are too close to rank with confidence."]}, "run_times": {"this_property": ["HSE06 single point with band energies, 3 runs (12 atoms, 32 k-points, spin-polarised): from 9.6 min (bands at 5 k-points) to 12 min (bands at 7 k-points) on 16 vCPUs (Intel Xeon), summing to 34 min.", "PBEsol+U single point, 2 runs (12 atoms, 12 k-points, spin-polarised): 8 to 80 s each on 4 vCPUs (AMD EPYC).", "PBEsol+U search for the lowest filling of the orbitals (12 atoms, 12 k-points, spin-polarised, light settings): 69 s on 4 vCPUs (AMD EPYC).", "Together these used 9.2 vCPU-hours."]}}